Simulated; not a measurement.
{"formula": "GaAs", "space_group": "F-43m", "property": "an insulator's band gap by Slater's half-occupation idea, a semilocal stand-in for GW", "method": {"name": "the DFT-1/2 method, starting from the crystal as relaxed in r²SCAN", "program": "VASP 6.6.1; Quantum ESPRESSO 7.5 for the free atoms' tabulated potentials", "run_in": "PBEsol-1/2", "in_general": "Ferreira, Marques and Teles's method (2008) adds to PBEsol the change in an atom's potential on losing half an electron, cut off to give the widest gap. It is self-consistent, without spin–orbit coupling. Against Tran and Blaha's measured gaps (2017), ours average 0.3 eV too wide for 32 semiconductors (at worst 1.0), and too narrow for five wide-gap oxides (0.5), seven wide-gap halides (1.0), and copper(I) oxide and halides (0.9). Quantum ESPRESSO's atomic code gives that change in the potential, and VASP the levels. Our own scripts trim the change, add it to the PAW data, choose the shells and radii, and find the band edges.", "caveats": ["Its base functional and its rule for d shells were kept here partly because the alternatives overshot measured gaps further, and this crystal may have been among those compared."]}, "values": {"band_gap_in_PBEsol-1/2_in_eV": 1.47, "excess_of_the_least_direct_gap_over_the_band_gap_in_PBEsol-1/2_in_eV": 0}, "structure": {"cell": {"a": 5.666}, "sites": [["Ga", "4a", 0, 0, 0], ["As", "4c", 0.25, 0.25, 0.25]], "relaxed_in": "r²SCAN", "starting_structure": "a measured one from the Crystallography Open Database"}, "notes_on_the_results": {"notes": ["Band gap in PBEsol-1/2, by VASP, on the structure that r²SCAN gave: 1.47 eV, direct, at Γ.", "In plain PBEsol, the valence top's projection on the atoms' orbitals is 78% As p and 13% Ga p. Half an electron was taken from As 4p.", "The radius was scanned on a coarser k-mesh, where plain PBEsol gives a gap of 0.40 eV. With As 4p's potential cut off at 1.76, 2.06 and 2.41 Å, the gap is 1.25, 1.46 and 1.16 eV, so 2.03 Å was taken, at the peak of a curve through those.", "With the correction, the projection is 81% As p at the valence top, and 59% Ga s and 41% As s at the conduction bottom.", "Band gap in r²SCAN itself, by our DFT code in the ground state: 0.96 eV, direct, at Γ."]}, "run_times": {"this_calculation": ["VASP, PBEsol-1/2 ground state and band-edge search, with the coarser runs that choose the correction (2 atoms, 7×7×7 k-mesh): 24 s on 16 vCPUs (AMD EPYC)."]}}